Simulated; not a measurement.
{"formula": "La8GeSe3S4", "space_group": "R-3m", "property": "surface energy and work function", "of": {"face": "(0 0 0 1)", "terminations": ["4 S, with 4 La at 1.65 Å beneath it as cut", "4 La, with GeSe3 at 1.81 Å beneath it as cut"]}, "method": {"name": "r²SCAN+rVV10 on a slab", "program": "dft", "known_error": "In our r²SCAN tests, work functions were 0.2 eV too low on average and up to 0.7 (37 faces of 16 crystals), and five elements' mean surface energies within 21% of measurement; compounds' are untested."}, "notes": ["The surface stress is rough: in our test on one face of a metal, it went from 0.8 to 1.9 N/m with the mesh and the thickness.", "The cut breaks 19.2 La–S (2.94 to 3.00 Å) bonds per nm², for the two new faces together.", "The slab's two sides differ, so its energy and stress are their means, and any pair of numbers is in the order of the terminations.", "The slab is bare and stoichiometric. A learned potential (PET-OMat) chose its cut and starting positions, from which r²SCAN+rVV10 relaxed it, with its middle held. A reconstruction may have been missed, and no other thickness was tried."], "values": {"mean_surface_energy_J_per_m2": 1.46, "work_function_eV": [5.47, 3.36], "mean_tensile_surface_stress_averaged_over_directions_N_per_m": -0.6, "outer_atoms_move_out_from_slab_middle_A": [{"S": {"least": -0.28, "greatest": -0.16}}, {"La": -0.14}]}, "structure": {"cell": {"a": 8.49, "c": 20.772}, "sites": [["La", "6c", 0, 0, 0.2447], ["La", "18h", 0.1638, 0.8362, 0.0866], ["Ge", "3a", 0, 0, 0], ["Se", "9e", 0.5, 0, 0], ["S", "3b", 0, 0, 0.5], ["S", "9d", 0.5, 0, 0.5]], "relaxed_in": "r²SCAN+rVV10", "starting_structure": "a calculated one from the Alexandria database", "slab": {"atoms": 32, "thickness_A": 13.8, "surface_cell": {"a": 8.49, "b": 8.49, "gamma": 120.0}}}, "ground_state": {"method": "r²SCAN+rVV10", "program": "dft", "energy_above_hull_meV_per_atom": 12, "magnetic_order": "none"}, "notes_on_the_results": {"notes": ["Another cut of this face gives 1.34 J/m², as the mean of its two sides."]}, "run_times": {"this_property": ["The learned potential PET-OMat, first guess at the structure, which DFT may not use (16 atoms): 10 s on 4 vCPUs (AMD EPYC).", "The learned potential PET-OMat, screening and relaxations of candidate slabs, 3 runs (at most 112 atoms): from 26 s (1 face) to 2.2 min (12 faces) on 16 vCPUs, summing to 3.2 min.", "r²SCAN+rVV10 relaxation in a fixed cell, 5 runs (32 atoms, 25 k-points, cell with vacuum): from 68 s (5 steps) to 2.8 min (6 steps) on 16 vCPUs (Intel Xeon), summing to 9.5 min.", "r²SCAN+rVV10 single point, 8 runs: from 32 s (16 atoms, 490 k-points) to 2.2 min (16 atoms, 539 k-points) on 16 vCPUs, summing to 11 min.", "Together these used 6.4 vCPU-hours.", "These runs were for 5 cuts of its faces together."]}}